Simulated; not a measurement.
{"formula": "AgCuSbTe3", "space_group": "P2_1/m", "property": "plasma frequency and Fermi velocity", "method": {"name": "r²SCAN+rVV10", "program": "The DFT code and BoltzTraP2 26.3.1", "known_error": "In our tests on 28 metals, its plasma frequencies missed the measured ones by 13% in the median and were mostly too high, most of all in the magnets Fe and FeSn, at 1.7 and 2.6 times the measured."}, "notes": ["BoltzTraP2 interpolated the bands from 1330 irreducible k-points. The sums over the Fermi surface are at 300 K, without spin–orbit coupling. The plasma frequency is Drude's, unscreened. All electrons are taken to have one mean free path λ, which isn't calculated. Correlations that make electrons heavier are left out."], "values": {"plasma_frequency_eV": 3.41, "rms_fermi_velocity_1e5_m_per_s": 5.36, "resistivity_times_mean_free_path_1e-16_ohm_m2": 24.3, "lowest_plasma_frequency_eV": 2.71, "highest_plasma_frequency_eV": 3.85, "resistivity_times_mean_free_path_along_best_axis_1e-16_ohm_m2": 18.7, "resistivity_times_mean_free_path_along_worst_axis_1e-16_ohm_m2": 35.3}, "structure": {"cell": {"a": 8.36, "b": 4.294, "c": 8.974, "beta": 96.44}, "sites": [["Ag", "2e", 0.1463, 0.25, 0.1573], ["Cu", "2e", 0.575, 0.25, 0.4915], ["Sb", "2e", 0.6479, 0.25, 0.1836], ["Te", "2e", 0.0985, 0.25, 0.841], ["Te", "2e", 0.2555, 0.25, 0.4686], ["Te", "2e", 0.6155, 0.25, 0.8583]], "relaxed_in": "r²SCAN+rVV10", "starting_structure": "a calculated one from the Alexandria database"}, "ground_state": {"method": "r²SCAN+rVV10", "program": "dft", "energy_above_hull_meV_per_atom": 48, "magnetic_order": "none"}, "notes_on_the_results": {"notes": ["The plasma frequency is 3.85 eV along b, 3.57 at 18° from a and 2.71 at 18° from the normal to the ab plane, with a root mean square of 3.41. On their own k-mesh, these sums have 0.41 states per eV and atom at the Fermi level.", "The resistivity times λ is 18.7 × 10⁻¹⁶ Ω m² along b, 24.0 at 17° from a and 35.3 at 17° from the normal to the ab plane, with a harmonic mean of 24.3."]}, "run_times": {"this_property": ["r²SCAN+rVV10 single point with band energies, 8 runs (12 atoms, 150 k-points): from 17 s (bands at 75 k-points) to 29 s (bands at 665 k-points) on 16 vCPUs, summing to 2.9 min.", "BoltzTraP2, band interpolation and Boltzmann transport, 4 runs (12 atoms, 5 bands): from 3 s (75 irreducible k-points) to 8 s (1,330 irreducible k-points) on 4 vCPUs (AMD EPYC), summing to 18 s.", "Together these used 48 vCPU-minutes."]}}